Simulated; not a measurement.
{"formula": "Tl2CaUSe4", "space_group": "P2/m", "property": "relaxed structure and formation energy", "method": {"name": "r²SCAN+rVV10", "program": "dft", "known_error": "On compounds of Pa to Cm in our tests, with or without rVV10, it missed over 50 measured formation enthalpies by 0.07 to 0.08 eV per atom and 147 volumes by 2.2% on average. Its competing phases and elements may have used any of our builds. Put on one zero, their energies agreed within 0.13 meV per atom in nine of ten, but about one magnetic run in fifty ended in another state."}, "notes": ["A learned potential took the relaxation's first steps, and DFT finished it. No distortion of lower symmetry was looked for, except any that an order of spins or orbitals brings, so the crystal may be unstable against one.", "The values with spin–orbit coupling rest on a further run, with no atom moved and the spins started along c. All the others leave it out. With Pa to Cm we haven't tested the coupling's effect on the formation energy against measurement, and it can differ much between functionals and between programs.", "The hull is built from a list of measured and predicted phases of these elements, in the same method. Most of those were relaxed by a learned potential and then loosely by DFT, which in a few left the potential's cell as it was.", "In our tests the cohesive energies of Th to Cm missed by up to 1 eV per atom.", "Without spin–orbit coupling, which lowers free atoms of Tl, Pb, Bi and Po, the cohesive energy is too high.", "A label such as Tl1 counts that element's sites, in the structure's order.", "The formation energy is relative to hcp Tl, fcc Ca, α-U and trigonal Se.", "Our list of phases has no other structure of this formula, so none was compared.", "A partly filled 5f shell has several states in r²SCAN, and a calculation can end in one that is up to 0.1 eV per atom above the lowest, with another gap and another ranking of the magnetic orders.", "The moments on uranium are the spins alone, without the orbital moment, which opposes the spin and is usually as large or larger. The real moments on uranium, and their order, may be quite different, or they may vanish.", "Uranium has no stable isotope, so this crystal is radioactive.", "Its two gaps alone don't show whether spin–orbit coupling has inverted the bands.", "With spin–orbit coupling a gap in r²SCAN+rVV10 is usually too narrow, unless the bands are inverted, so it needn't be nearer the real one than the gap without.", "r²SCAN+rVV10 can choose the wrong magnetic order, or give one to a crystal that really has none."], "structure": {"cell": {"a": 7.223, "b": 4.245, "c": 8.016, "beta": 107.58}, "sites": [["Tl", "1a", 0, 0, 0], ["Tl", "1e", 0.5, 0.5, 0], ["Ca", "1f", 0, 0.5, 0.5], ["U", "1g", 0.5, 0, 0.5], ["Se", "2m", 0.2505, 0, 0.7067], ["Se", "2n", 0.2728, 0.5, 0.292]], "relaxed_in": "r²SCAN+rVV10", "before_relaxation": {"source": "a calculated one from the Alexandria database", "space_group": "P2/m", "cell": {"a": 7.318, "b": 4.25, "c": 8.105, "beta": 107.4}, "sites": [["Tl", "1a", 0, 0, 0], ["Tl", "1e", 0.5, 0.5, 0], ["Ca", "1f", 0, 0.5, 0.5], ["U", "1g", 0.5, 0, 0.5], ["Se", "2m", 0.2512, 0, 0.7048], ["Se", "2n", 0.2778, 0.5, 0.2958]]}}, "values": {"formation_energy_eV_per_atom": -1.349, "energy_above_hull_meV_per_atom": 8, "cohesive_energy_eV_per_atom": 4.32, "band_gap_eV": 0.41, "gap_is_direct": false, "least_direct_gap_eV": 0.6, "density_g_per_cm3": 7.11, "volume_Å3_per_atom": 29.29, "magnetic_order": "ferromagnetic", "kind_of_order_is_decided_in_this_method": true, "net_moment_μB_per_formula_unit": 2.0, "formation_energy_with_spin_orbit_eV_per_atom": -1.313, "band_gap_with_spin_orbit_eV": 0.23, "dimensions_of_bonding": 3, "is_polar": false, "nearest_neighbours_Å": {"U–Se": 2.79, "Ca–Se": 2.94, "Tl–Se": 3.24}, "neighbours": {"Tl1": "6 Se (4 at 3.33 and 2 at 3.37 Å) [TlSe₆ octahedron, angles 79 to 101°]", "Tl2": "6 Se (2 at 3.24 and 4 at 3.27 Å) [TlSe₆ octahedron, angles 77 to 103°]", "Ca": "6 Se (2 at 2.94 and 4 at 2.95 Å) [CaSe₆ octahedron, angles 85 to 95°]", "U": "6 Se (2 at 2.79 and 4 at 2.89 Å) [USe₆ octahedron, angles 85 to 95°]", "Se1": "1 U at 2.79 Å, 2 Ca at 2.95 Å and 3 Tl (2 at 3.27 and 1 at 3.37 Å)", "Se2": "2 U at 2.89 Å, 1 Ca at 2.94 Å and 3 Tl (1 at 3.24 and 2 at 3.33 Å)"}, "lowest_mixture_of_other_formulas": [{"formula": "Tl2USe3", "space_group": "Fddd", "share_of_atoms": 0.75, "formation_energy_eV_per_atom": -1.031, "structure_is_from": "Alexandria"}, {"formula": "CaSe", "space_group": "Fm-3m", "share_of_atoms": 0.25, "formation_energy_eV_per_atom": -2.337, "structure_is_from": "the Materials Project"}], "energy_above_that_mixture_meV_per_atom": 8}, "notes_on_the_results": {"notes": ["Through its 6 Se, Tl1 shares edges with 6 Tl, 4 Ca and 2 U, and corners with 6 U. Through its 6 Se, Tl2 shares edges with 6 Tl, 2 Ca and 4 U, and corners with 6 Ca. Through its 6 Se, Ca shares edges with 6 Tl, 2 Ca and 4 U, and corners with 6 Tl. Through its 6 Se, U shares edges with 6 Tl, 4 Ca and 2 U, and corners with 6 Tl.", "The band gap is indirect, from the zone-boundary point k = (0, 0, 0.5) to the zone-boundary point k = (0, 0.5, 0). Both edges of the gap belong to the majority spin. The least direct gap within one spin lies at the zone-boundary point k = (0.5, 0, −0.5). r²SCAN puts the filled 5f levels of uranium too high and the empty ones too low, so the real gap may be much wider than r²SCAN's. Here k is in the reciprocal axes of the conventional cell."]}, "run_times": {"relaxation_and_ground_state": ["The learned potential PET-OMat, first guess at the structure, which DFT may not use (8 atoms): 9 s on 4 vCPUs (AMD EPYC).", "r²SCAN+rVV10 single point, 9 runs (8 atoms): from 14 s (54 k-points, spin-polarised, light settings) to 40 s (48 k-points, spin-polarised, light settings) on 4 vCPUs (Intel Xeon), summing to 4.3 min.", "r²SCAN+rVV10 single point, 10 runs (spin-polarised): from 6 s (16 atoms, 3×3×3 k-mesh, light settings) to 16 s (8 atoms, 192 k-points) on 16 vCPUs, summing to 88 s.", "r²SCAN+rVV10 relaxation, 6 runs (spin-polarised): from 71 s (16 atoms, 84 k-points, 2 steps) to 7.2 min (16 atoms, 48 k-points, 4 steps) on 16 vCPUs, summing to 19 min.", "r²SCAN+rVV10 relaxation (16 atoms, 84 k-points, spin-polarised, 2 steps): 3.7 min on 32 vCPUs (Intel Xeon).", "r²SCAN+rVV10 single point (16 atoms, 84 k-points, spin-polarised): 4.2 min on 16 vCPUs (Intel Xeon).", "r²SCAN+rVV10 single point with band energies, 3 runs (8 atoms, 168 k-points, spin-polarised): from 9 s (bands at 30 k-points) to 15 s (bands at 172 k-points) on 16 vCPUs (AMD EPYC), summing to 36 s.", "r²SCAN+rVV10 single point with band energies (8 atoms, 50 k-points, bands at 15 k-points, spin-polarised): 30 s on 4 vCPUs (Intel Xeon).", "r²SCAN+rVV10+SOC single point with band energies, 2 runs (8 atoms, 50 k-points): 13 s (bands at 15 k-points) and 36 s (with a search for the band edges over many further k-points) on 16 vCPUs.", "Together these used 9.2 vCPU-hours."]}}